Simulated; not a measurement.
{"formula": "CuZn2AlSe4", "space_group": "I-42m", "property": "point defect", "of": {"defect": "N on Se's site"}, "method": {"name": "HSE06 supercell at one k-point, with the atoms held where r²SCAN left them after a search in PBEsol, and corrected for its size", "program": "VASP 6.6.1, with our DFT code for the band gap and the permittivities, and pydefect 0.10.1 for the correction", "known_error": "Only two deep acceptors' levels were checked, which were 0.06 and 0.13 eV deeper than measured; it binds localised holes less deeply than our study in r²SCAN, by up to 2 eV in the widest gaps."}, "notes": ["Charges from +1 to −1 were calculated, in a supercell of 48 atoms whose images lie 10.5 Å apart. There, at one mean-value k-point, away from Γ, VASP relaxed eight defect structures with PBEsol, and then, with r²SCAN, the best at each charge that the defect held. A relaxation stops, often at its first step in the second functional, once it is predicted to gain under 4 meV more in the first or 8 meV in the second, and that gain is counted. One that runs out of steps may have up to 50 meV left. The size correction (after Kumagai and Oba) uses a static permittivity of 9.3.", "Only the nearest neighbours are listed, so longer bonds may be left out.", "The remaining notes are on the crystal's structure and ground state.", "r²SCAN puts Cu's and Ag's filled d levels too high, so such a compound's gap is typically 0.6 to 1.1 eV too narrow, and can close."], "caution": "Some of these results are doubtful; see the notes after them.", "values": {"host_band_gap_eV": 2.24, "stable_charges": [0, -1], "further_charges_may_be_stable": true, "transition_levels": [{"charges": "0/-1", "above_valence_band_eV": null, "below_conduction_band_eV": null}]}, "structure": {"cell": {"a": 5.633, "c": 11.182}, "sites": [["Cu", "2a", 0, 0, 0], ["Zn", "4d", 0, 0.5, 0.25], ["Al", "2b", 0, 0, 0.5], ["Se", "8i", 0.2485, 0.2485, 0.3781]], "relaxed_in": "r²SCAN", "starting_structure": "a calculated one, made by putting other elements into a structure from the Materials Project or the Crystallography Open Database and relaxing it with the learned potential PET-OMat"}, "ground_state": {"method": "r²SCAN", "program": "our DFT code", "energy_above_hull_meV_per_atom": 0, "magnetic_order": "none"}, "notes_on_the_results": {"notes": ["VASP then ran HSE06 on two of the defect's structures and on the perfect cell, with the atoms held. Those are the states that were stable in r²SCAN or might become so, and the hybrid hasn't tested any other charge. The valence-band top is the perfect cell's highest level, moved by r²SCAN's step from its k-point to the true top, and the gap of 2.2 eV is HSE06's by our DFT code.", "As the Fermi level rises through the gap, the defect's charge goes from 0 to −1. (0/−1) isn't settled: at a charge of 0, the study in r²SCAN, with self-interaction taken out, traps its hole, and the hybrid binds it less than that study does, and by under 0.6 eV if at all, on a structure from that study. It isn't known whether the defect can turn positive.", "Counting from the valence-band top, the study from r²SCAN's energies, in the same gap, has (0/−1) at 0.43 eV. That study's energy at a charge of 0 isn't plain r²SCAN's, whose self-interaction tends to spread a carrier. The trapped hole's energy is taken from its orbital, as calculated in the same structure without that carrier.", "At a charge of −1, it has 1 Al at 1.83 Å, 2 Zn at 1.97 Å and 1 Cu at 1.99 Å, where Se had 1 Al at 2.40 Å, 1 Cu at 2.42 Å and 2 Zn at 2.45 Å.", "With self-interaction taken out, the study in r²SCAN traps a hole 0.43 eV from the valence-band top, at a charge of 0. Methods can differ by half an eV or more on such a carrier, even on one structure.", "These further numbers aren't settled. A state at a charge of 0 isn't counted, since a carrier is bound less than in r²SCAN with its self-interaction taken out. If it is counted, then by HSE06's own states, at 0 and −1, (0/−1) lies 0.21 eV above the valence-band top.", "No starting structure put a second hole into the first one's distortion, so a state with two may lie lower than any here, which would deepen its level or add one."]}, "run_times": {"this_property": ["Our DFT code, r²SCAN single point (8 atoms, 75 k-points): 11 s on 4 vCPUs (AMD EPYC).", "Our DFT code, HSE06 single point (8 atoms, 75 k-points): 30 s on 16 vCPUs (AMD EPYC).", "Our DFT code, r²SCAN single point with band energies (8 atoms, 5×5×5 k-mesh, bands at 4 k-points): 12 s on 4 vCPUs (AMD EPYC).", "Our DFT code, r²SCAN DFPT Γ-point phonons, permittivity and Born charges with their ground state (8 atoms, 147 k-points, further k-points of its own for the field's response): 46 s on 16 vCPUs (AMD EPYC).", "pydefect, finite-size charge corrections, 11 runs: 2 to 3 s each on 4 vCPUs (AMD EPYC), summing to 24 s.", "Its runs, timed or not, include those on the perfect crystal, and the semilocal search for the defect's structures."]}}